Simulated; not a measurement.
{"formula": "ZrCrAs2", "space_group": "P-3m1", "property": "electric field gradients and quadrupole couplings", "method": {"name": "r²SCAN", "program": "dft", "known_error": "In our tests on 74 crystals, none a known magnet or with a U, 83 quadrupole couplings lay typically 10% from the measured ones, but small ones can be far off, and in four salts with nearly degenerate d orbitals Fe's Mössbauer splittings were mostly 1.6 to 3 times too large."}, "notes": ["The gradients are for atoms at rest. Vzz is the tensor's principal value of largest size. A coupling is the size of eQVzz/h, for the isotope's tabulated quadrupole moment Q (Stone, IAEA, INDC(NDS)-0833, 2021).", "The gradients are those of the magnetic state, whose order, uneven filling of the orbitals or slight distortion can give a site a gradient or an asymmetry that the structure's symmetry forbids. Where it makes a site's atoms differ, the largest is given. An NQR line leaves out the hyperfine field of that order, which would split it.", "The remaining notes are on the crystal's structure and ground state.", "r²SCAN puts the magnetic metals Cr, Fe and Co too low in energy beside many of their compounds, so one that has been made can seem unstable, most of all where that element is among its competing phases.", "r²SCAN can give a metal moments that are too large, or that the real one lacks, and can choose the wrong order."], "caution": "Some of these results are doubtful; see the notes after them.", "values": {"sites": {"Zr": {"Vzz_1e21_V_per_m2": -6.94, "asymmetry": 0.0, "isotope": "91Zr", "quadrupole_coupling_size_MHz": 29.5, "highest_NQR_line_MHz": 8.86}, "Cr": {"Vzz_1e21_V_per_m2": -1.5, "asymmetry": 0.0, "isotope": "53Cr", "quadrupole_coupling_size_MHz": 5.44, "highest_NQR_line_MHz": 2.72}, "As": {"Vzz_1e21_V_per_m2": 1.13, "asymmetry": 0.0, "Vzz_axis": "along c", "isotope": "75As", "quadrupole_coupling_size_MHz": 8.5, "highest_NQR_line_MHz": 4.25}}}, "structure": {"cell": {"a": 3.721, "c": 6.263}, "sites": [["Zr", "1a", 0, 0, 0], ["Cr", "1b", 0, 0, 0.5], ["As", "2d", "1/3", "2/3", 0.2752]], "relaxed_in": "r²SCAN", "starting_structure": "a calculated one, made by putting other elements into a structure from the Materials Project or the Crystallography Open Database and relaxing it with the learned potential PET-OMat"}, "ground_state": {"method": "r²SCAN", "program": "dft", "energy_above_hull_meV_per_atom": 15, "magnetic_order": "antiferromagnetic"}, "notes_on_the_results": {"notes": ["By Löwdin's projections, As's p orbital along the axis of Vzz holds 1.30 electrons, and the two across it 1.30 each on average. These counts move charge from anions to cations, so they compare only between sites with like neighbours, and to about 0.03 electron. In our tests an imbalance of under 0.2 electron followed the gradient poorly.", "At Zr and Cr, a coarser mesh of k-points may change the gradient by up to a quarter, or by 0.04 × 10²¹ V/m² where it is small."]}, "run_times": {"this_property": ["r²SCAN single point with electric field gradients, 2 runs (8 atoms, spin-polarised): 20 s (1,445 k-points) and 30 s (3,388 k-points) on 16 vCPUs (AMD EPYC).", "r²SCAN single point (8 atoms, 1,800 k-points, spin-polarised): 28 s on 16 vCPUs (AMD EPYC).", "Together these used 21 vCPU-minutes."]}}